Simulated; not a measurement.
{"formula": "Sr3Cu4Zn4", "space_group": "C2/m", "property": "Bader charges", "method": {"name": "r²SCAN, with Bader's analysis of the density", "program": "our DFT code", "known_error": "In our tests on over 100 crystals, our DFT code's and VASP's mean charges of an element differed by 0.01 e in the median, and by about 0.3 e at most, in perchlorates, where our DFT code's match a calculation with all the electrons."}, "notes": ["Sites are numbered by element in the order of the structure's list, and are given only where an element's atoms differ by 0.05 e or more.", "A Bader charge is not an oxidation state: in a salt it's usually smaller, and in an alloy it also counts how the atoms share the space.", "Our own script averages the atoms' charges, and gives any maximum of the density on a bond between two like atoms of a non-metal or metalloid to those atoms.", "Electrons between the atoms, as in an electride, count as an atom's unless the density has a maximum there."], "structure": {"cell": {"a": 24.958, "b": 4.316, "c": 4.458, "beta": 99.26}, "sites": [["Sr", "2a", 0, 0, 0], ["Sr", "4i", 0.3481, 0, 0.8607], ["Cu", "4i", 0.103, 0, 0.5873], ["Cu", "4i", 0.2486, 0, 0.1919], ["Zn", "4i", 0.2059, 0, 0.6596], ["Zn", "4i", 0.4472, 0, 0.4516]], "relaxed_in": "r²SCAN", "starting_structure": "a calculated one from the Alexandria database"}, "values": {"mean_charges_e": {"Sr": 1.36, "Cu": -0.6, "Zn": -0.42}, "charges_of_unlike_sites_e": {"Cu1": -0.76, "Cu2": -0.44, "Zn1": -0.23, "Zn2": -0.61}, "mean_basin_volumes_Å3": {"Sr": 20.1, "Cu": 21.6, "Zn": 22.5}}, "ground_state": {"method": "r²SCAN", "program": "our DFT code", "energy_above_hull_meV_per_atom": 50, "magnetic_order": "none"}, "run_times": {"this_property": ["Our DFT code, r²SCAN single point with Bader charges (11 atoms, 400 k-points): 21 s on 16 vCPUs (AMD EPYC)."]}}